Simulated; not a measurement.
{"formula": "C24H18CuN2O8", "space_group": "P-1", "property": "surface energy and band edges", "of": {"face": "(0 0 1)", "terminations": ["H, with N (out of CN) at 0.23 Å, H at 0.62 Å, C at 0.72 Å, C at 1.07 Å, half a plane of C at 2.07 Å, CH (out of COH) at 2.42 Å, C at 2.97 Å, half a plane of H at 3.06 Å and 2 H at 4.33 Å beneath it as cut", "half a plane of H, with O (out of COH) at 0.74 Å, half a plane of C at 1.04 Å, H at 1.33 Å, H at 1.46 Å, C at 1.56 Å, C at 1.86 Å, O at 2.77 Å, C (out of CN) at 2.90 Å and C at 3.21 Å beneath it as cut"]}, "method": {"name": "r²SCAN+rVV10 on a slab", "program": "dft"}, "notes": ["The cut isn't flat, but goes round some atoms.", "The cut breaks 2.0 N–Cu (1.97 Å) bonds per nm², for the two new faces together.", "The slab's two sides differ, so its energy and stress are their means, and any pair of numbers is in the order of the terminations.", "The slab is bare and stoichiometric. A learned potential (PET-OMat) chose its cut and starting positions, from which r²SCAN+rVV10 relaxed it, with its middle held.", "The remaining notes are on the crystal's structure and ground state.", "r²SCAN binds monovalent Cu in oxides too weakly against divalent Cu and the metal, by about 0.1 eV for each Cu atom in our test against measurement. So it makes Cu₂O unstable against CuO and Cu, though the real one is stable.", "Without a U, the gap in r²SCAN+rVV10 of a compound with moments on an open d shell can be several times too narrow.", "r²SCAN+rVV10 can choose the wrong magnetic order, or give one to a crystal that really has none."], "caution": "The crystal's structure or ground state is in some doubt; see the notes after the results.", "values": {"mean_surface_energy_J_per_m2": null, "ionisation_energy_eV": null, "electron_affinity_eV": null}, "structure": {"cell": {"a": 6.457, "b": 8.094, "c": 10.942, "alpha": 83.37, "beta": 77.25, "gamma": 76.56}, "sites": [["N", "2i", 0.042, 0.9871, 0.1739], ["H", "2i", 0.0294, 0.2509, 0.7891], ["H", "2i", 0.074, 0.2505, 0.5604], ["H", "2i", 0.097, 0.2422, 0.3777], ["H", "2i", 0.1197, 0.2227, 0.1526], ["H", "2i", 0.2476, 0.4496, 1.0032], ["H", "2i", 0.387, 0.0305, 0.8925], ["H", "2i", 0.387, 0.6226, 0.4413], ["H", "2i", 0.4757, 0.2225, 0.3169], ["H", "2i", 0.4839, 0.87, 0.3043], ["Cu", "1a", 0, 0, 0], ["C", "2i", 0.0078, 0.9972, 0.4319], ["C", "2i", 0.0068, 0.1434, 0.747], ["C", "2i", 0.0286, 0.1421, 0.6186], ["C", "2i", 0.063, 0.1307, 0.3472], ["C", "2i", 0.0781, 0.1214, 0.2204], ["C", "2i", 0.3307, 0.4316, 0.9067], ["C", "2i", 0.3309, 0.7424, 0.88], ["C", "2i", 0.3823, 0.2718, 0.8599], ["C", "2i", 0.3892, 0.5714, 0.8308], ["C", "2i", 0.4626, 0.6083, 0.3433], ["C", "2i", 0.4815, 0.2539, 0.7333], ["C", "2i", 0.502, 0.4494, 0.2951], ["O", "2i", 0.1836, 0.7696, 0.9782], ["O", "2i", 0.3329, 0.1369, 0.9378], ["O", "2i", 0.4246, 0.8567, 0.8183], ["O", "2i", 0.4391, 0.319, 0.3722]], "relaxed_in": "r²SCAN+rVV10", "starting_structure": "a measured one from the Crystallography Open Database", "slab": {"atoms": 106, "thickness_A": 21.3, "surface_cell": {"a": 6.46, "b": 8.09, "gamma": 76.6}}}, "ground_state": {"method": "r²SCAN+rVV10", "program": "dft", "energy_above_hull_meV_per_atom": 224, "magnetic_order": "ferromagnetic", "kind_of_order_is_decided_in_this_method": false}, "notes_on_the_results": {"notes": ["The slab, or the cell that it's set against, may not have kept the crystal's state of spins and orbitals, since the slab has under a quarter of that cell's gap. More than 3.5 Å below the face, neighbouring atoms move 0.6 Å against each other as the slab relaxes, so it may no longer be a piece of this crystal. So its figures are unreliable, and none is given as a value.", "The remaining notes are on the crystal's structure and ground state.", "The magnetic order is undecided, since the lowest states are too close to rank with confidence."], "on_the_method": {"known_error": "None applies, since it gives no value."}}, "run_times": {"this_property": ["The learned potential PET-OMat, first guess at the structure, which DFT may not use (53 atoms): 40 s on 4 vCPUs (Intel Xeon).", "The learned potential PET-OMat, screening and relaxations of candidate slabs, 5 runs: from 9 s (at most 96 atoms) to 31 min (at most 200 atoms, 12 faces) on 16 vCPUs (AMD EPYC), summing to 49 min.", "r²SCAN+rVV10 relaxation in a fixed cell, 7 runs (spin-polarised, cell with vacuum): from 59 s (53 atoms, 6 k-points, 13 steps) to 8.9 min (106 atoms, 12 k-points, 16 steps) on 16 vCPUs, summing to 26 min.", "r²SCAN+rVV10 single point, 18 runs (spin-polarised): from 14 s (53 atoms, 24 k-points) to 8.0 min (159 atoms, 35 k-points, cell with vacuum) on 16 vCPUs, summing to 34 min.", "r²SCAN+rVV10 single point with band energies, 4 runs (spin-polarised): from 9 s (53 atoms, 18 k-points, bands at 1 k-point) to 3.1 min (159 atoms, 12 k-points, bands at 17 k-points, cell with vacuum) on 16 vCPUs (AMD EPYC), summing to 7.3 min.", "HSE06 single point with band energies (53 atoms, 18 k-points, bands at 2 k-points, spin-polarised): 80 s on 32 vCPUs (Intel Xeon).", "HSE06 single point, 2 runs (106 atoms, 4 k-points, spin-polarised, cell with vacuum): 2.6 to 3.9 min each on 16 vCPUs (AMD EPYC).", "Together these used 33 vCPU-hours.", "These runs were for 4 cuts of its faces together."]}}